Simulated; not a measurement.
{"formula": "CaFeGaO4", "space_group": "Cmcm", "property": "Bader charges", "method": {"name": "r²SCAN+U (U = 2.5 eV on Fe), with Bader's analysis of the density", "program": "our DFT code", "known_error": "In our tests on over 100 crystals, our DFT code's and VASP's mean charges of an element differed by 0.01 e in the median, and by about 0.3 e at most, in perchlorates, where our DFT code's match a calculation with all the electrons."}, "notes": ["A Bader charge is not an oxidation state: in a salt it's usually smaller, and in an alloy it also counts how the atoms share the space.", "Our own script averages the atoms' charges, and gives any maximum of the density on a bond between two like atoms of a non-metal or metalloid to those atoms.", "The remaining notes are on the crystal's structure and ground state.", "In our tests on oxides, the gap in r²SCAN with a U missed measured ones by 0.5 eV on average, and was about as often too wide as too narrow.", "r²SCAN+U can choose the wrong magnetic order, or give one to a crystal that really has none."], "values": {"mean_charges_e": {"Ca": 1.61, "Fe": 1.81, "Ga": 1.89, "O": -1.33}, "mean_basin_volumes_Å3": {"Ca": 11.5, "Fe": 9.9, "Ga": 9.1, "O": 15.1}}, "structure": {"cell": {"a": 6.106, "b": 9.284, "c": 6.403}, "sites": [["Ca", "4a", 0, 0, 0], ["Fe", "4c", 0, 0.353, 0.25], ["Ga", "4c", 0, 0.646, 0.25], ["O", "8f", 0, 0.2523, 0.5046], ["O", "8g", 0.2206, 0.5023, 0.25]], "relaxed_in": "r²SCAN+U (U = 2.5 eV on Fe)", "starting_structure": "a calculated one from the Alexandria database"}, "ground_state": {"method": "r²SCAN+U", "program": "our DFT code", "energy_above_hull_meV_per_atom": 73, "magnetic_order": "antiferromagnetic"}, "run_times": {"this_property": ["Our DFT code, r²SCAN+U single point with Bader charges (28 atoms, 96 k-points, spin-polarised): 35 s on 16 vCPUs (AMD EPYC)."]}}